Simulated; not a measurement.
{"formula": "Cs2HfF6", "space_group": "P-3m1", "property": "point defect", "of": {"defect": "interstitial Hf"}, "method": {"name": "r²SCAN supercell at one k-point, searched from several starting structures in PBEsol, corrected for its size, and set against HSE06's band edges", "program": "VASP 6.6.1, with our DFT code for the band edges and the permittivity, and pydefect 0.10.1 for the correction"}, "notes": ["Charges from +4 to −4 were calculated, in a supercell of 54 atoms whose images lie 10.0 Å apart. There, at one mean-value k-point, away from Γ, VASP relaxed 19 defect structures with PBEsol, and then, with r²SCAN, the best at each charge that the defect held. A relaxation stops, often at its first step in the second functional, once it is predicted to gain under 4 meV more in the first or 8 meV in the second, and that gain is counted. One that runs out of steps may have up to 50 meV left. The size correction (after Kumagai and Oba) uses a static permittivity of 7.2 to 7.5 by axis.", "The band edges are HSE06's, by our DFT code, 9.6 eV apart. Aligned by the mean electrostatic potential, HSE06's valence-band top lies 1.04 eV below r²SCAN's, and its conduction-band bottom 0.27 eV above r²SCAN's, whose gap is 8.27 eV with the supercell's settings. These values leave out spin–orbit coupling, which narrows the ground state's gap by 0.06 eV. Unless it is said below, a deep level stays put while those edges move, so its depth changes by that edge's shift.", "Each charge's spin was chosen at a k-point that splits degenerate levels, and in PBEsol unless another came close there, so a higher one may be the true one. Only its likeliest places were calculated, so a lower one may have been missed. Only the nearest neighbours are listed, so longer bonds may be left out.", "The remaining notes are on the crystal's structure and ground state.", "The gap of a halide in r²SCAN is typically 25 to 35% too narrow, by our tests."], "caution": "Some of these results are doubtful; see the notes after them.", "values": {"stable_charges": null, "transition_levels": null, "formation_energy_with_fermi_level_at_valence_band_top_eV": null, "formation_energy_with_fermi_level_in_mid_gap_eV": null}, "structure": {"cell": {"a": 6.382, "c": 4.982}, "sites": [["Cs", "2d", "1/3", "2/3", 0.3033], ["Hf", "1a", 0, 0, 0], ["F", "6i", 0.1514, 0.8486, 0.7778]], "relaxed_in": "r²SCAN", "starting_structure": "a measured one from the Crystallography Open Database"}, "ground_state": {"method": "r²SCAN", "program": "our DFT code", "energy_above_hull_meV_per_atom": 0, "magnetic_order": "none"}, "notes_on_the_results": {"notes": ["The defect's levels aren't settled, since at a charge of +3, +2, −3 and −4 the whole cell rearranged. Started from the same rearrangement, the perfect supercell gains nothing that matters in PBEsol, so the rearrangement is the defect's own, and reaches too far for this cell.", "The study goes on without counting those runs of the defect, so none of the numbers below is settled. That leaves no calculated state at a charge of −3 and −4, though one there may be stable. It may lie far lower, so any formation energy below may be far too high, and any charge beyond those that were calculated is a guess. As the Fermi level rises through the gap, the defect's charge goes from +4 to +3, then +1, then −1. (+4/+3) lies 3.64 eV above the valence-band top and 5.94 eV below the conduction-band bottom: its electron traps itself on a single Hf (one with 7 F neighbours). That comes from the closed shell's own orbital, counted from the band edge, which avoids the self-interaction that spreads such a carrier. This level moves with that edge, so HSE06's shift is no part of its depth. (+3/+1) isn't settled: it comes out 6.91 eV above the valence-band top and 2.67 eV below the conduction-band bottom, but would move towards the trapped electron's level by as much as that one is too deep, divided by its change of charge. The crossing (+4/+1) doesn't depend on that, and lies 5.82 eV above the valence-band top. (+1/−1) lies 7.31 eV above the valence-band top and 2.27 eV below the conduction-band bottom. It takes more than one electron at once (negative U), and there the charge 0 lies 0.58 eV higher.", "At a charge of +4, it has 7 F at 1.95 to 2.21 Å, and 2 F atoms have moved 1.4 to 1.5 Å towards it. At a charge of +1, with one unpaired electron and 83% of the atoms' spin on one Hf, it has 3 F at 1.97 to 2.13 Å, and one Cs atom has moved 1.0 Å away from it. At a charge of −1, with one unpaired electron and 73% of the atoms' spin on one Hf, it has 3 F at 1.97 to 2.21 Å, and one F atom has moved 1.2 Å away from it. At a charge of +3 the defect has the trapped electron. 85% of its orbital is on one Hf. The Hf's 7 bonds to F, of 1.95 to 2.21 Å, change by between −0.03 and +0.23 Å.", "Formation energy, not settled: −0.32 eV with the Fermi level in mid-gap (−18.32 eV at the valence-band top and 4.17 eV at the conduction-band bottom), under the conditions of growth that favour the defect most, with a chemical potential, counted from the element at 0 K, of 0.00 eV for Hf, in equilibrium with elemental Hf. Under the conditions that favour it least, it costs 17.68 eV more. Where the energy is below zero, the defect would form until it had moved the Fermi level.", "At a charge of +3 the defect can capture a hole from the valence-band top, which frees 3.64 eV. Its luminescence isn't settled, since its levels aren't, so these numbers are only for information. The atoms then move, by 6.5 amu^½ Å in mass-weighted distance, and give 1.55 eV to phonons, so the emission peaks at 2.09 eV. Of that relaxation, 0.59 eV is the correction for the cell's size, mostly for the ions' polarisation beyond it. The motion and its forces are only those within the cell. By the forces that set off that motion, the phonons' mean energy is 49 meV, and so the Huang–Rhys factor is 32. That makes the band 0.64 eV wide at half its height in the cold, and 0.75 eV at 300 K. The two states' parabolas cross 0.71 eV up, which is the classical barrier to capture without light. Any error in HSE06's gap passes into these energies.", "At a charge of +3, +2, −2, −3 and −4 at least one starting structure didn't settle, or rearranged the whole cell, and is left out. Where Hf has a partly filled d or f shell, its levels are less sure, since r²SCAN misplaces such a shell.", "These further numbers aren't settled. States at a charge of +3, +2, −3 and −4 aren't counted, since the whole cell rearranged. If they are counted, then by r²SCAN's own states, at +4, +3, +2, +1, 0, −1, −2, −3 and −4, without the trapped one, (+4/+3) lies 4.44 eV above the valence-band top, (+3/+2) lies 3.29 eV below the conduction-band bottom, (+2/+1) lies 2.84 eV below the conduction-band bottom, the uncounted state at a charge of −3 misses being stable by 0.37 eV and the uncounted state at a charge of −4 misses being stable by 1.83 eV.", "The remaining notes are on the crystal's structure and ground state.", "Learned potentials relaxed some other structures of this formula and put them higher, and DFT didn't calculate them, so one may still be lower."], "on_the_method": {"known_error": "This sort of defect wasn't checked systematically, but donors' levels deeper than 0.1 eV were 0.4 eV from measured ones on average, and anion vacancies' 0.6 eV; formation energies were 0.5 eV off for Schottky and Frenkel pairs, nearly all in halides, and a like calculation of neutral oxygen vacancies was 0.8 eV off."}}, "run_times": {"this_property": ["Our DFT code, r²SCAN single point (9 atoms, 60 k-points): 3 s on 4 vCPUs (Intel Xeon Platinum 8488C).", "Our DFT code, HSE06 single point with band energies (9 atoms, 36 k-points, bands at 2 k-points): 36 s on 16 vCPUs (Intel Xeon).", "Our DFT code, r²SCAN single point with band energies (9 atoms, 150 k-points, bands at 4 k-points): 8 s on 4 vCPUs (Intel Xeon 6975P-C).", "Our DFT code, r²SCAN DFPT Γ-point phonons, permittivity and Born charges with their ground state (9 atoms, 60 k-points, further k-points of its own for the field's response): 32 s on 4 vCPUs (AMD EPYC).", "pydefect, finite-size charge corrections, 31 runs: 1 to 3 s each on 4 vCPUs, summing to 73 s.", "Its runs, timed or not, include those on the perfect crystal, and any on an element, but not those behind its hull of competing phases."]}}